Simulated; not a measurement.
{"formula": "Sr5Ge4", "space_group": "C2/m", "property": "orbital make-up of the electronic states", "method": {"name": "r²SCAN, with Löwdin's projections of the states", "program": "our DFT code", "known_error": "In our tests on 61 crystals, our DFT code and VASP agreed within 0.05 eV on a centre and 1 point on a share nine times in ten, but another choice of orbitals often changes a share by 10 to 60% of itself, and typically moves a centre by 0.1 eV, or by 0.3 for an early metal's d and 0.7 for a metal's p."}, "notes": ["Our DFT code projects the states on free atoms' orbitals, made orthogonal by Löwdin's method, and our own script averages over energy, so counts and shares are approximate.", "A shell's centre is the mean energy of the middle 80% of its filled states, over all its element's atoms, and its marks are the means around their 10% and 90% points. Its count includes its share of the bonds, so a formally empty shell has one too.", "Energies are from the Fermi level, and states are counted down to −17 eV. A shell may have gaps between its marks, so its centre is a mean and needn't be a level. Weight in a distant band can pull a mark far out, and the centre too.", "Densities of states are of both spins, and are converged to about 5%, except beside narrow peaks and in dips. Those at the Fermi level are averaged over about 0.1 eV, so beside a steep edge they take in its tail.", "The rest of the states lies in shells that aren't named, such as most elements' outer s, or in no orbital, as between the atoms. Most metals' empty p shells aren't projected on, so their neighbours' counts and shares take in part of that weight.", "The empty d shell of Sr is projected on for the shares, and not for the counts.", "The d shell of Sr is wide enough to take in part of the neighbours' states, so its weight at the Fermi level can be too high."], "values": {"filled_shells": {"Ge 4s": {"electrons_per_atom": 1.6, "centre_eV": -8.22, "lower_mark_eV": -10.0, "upper_mark_eV": -5.5}, "Ge 4p": {"electrons_per_atom": 3.7, "centre_eV": -2.06, "lower_mark_eV": -4.5, "upper_mark_eV": -0.9}}, "states_at_the_fermi_level_per_eV_per_atom": 0.27, "mean_states_per_eV_per_atom_in_ranges_from_the_fermi_level": {"−1.5 to 0 eV": 0.45, "−0.3 to 0 eV": 0.17, "0 to 0.3 eV": 0.45, "0 to 1.5 eV": 0.64}, "shares_at_the_fermi_level_percent": {"Sr 4d": 58, "Ge 4p": 27, "Ge 4s": 3, "the rest": 12}, "states_at_the_fermi_level_per_eV_per_atom_of_its_element": {"Sr 4d": 0.28, "Ge 4s": 0.02, "Ge 4p": 0.17}}, "structure": {"cell": {"a": 11.379, "b": 4.854, "c": 10.638, "beta": 111.27}, "sites": [["Sr", "2a", 0, 0, 0], ["Sr", "4i", 0.1011, 0, 0.3967], ["Sr", "4i", 0.2391, 0, 0.8197], ["Ge", "4i", 0.3937, 0, 0.3915], ["Ge", "4i", 0.4537, 0, 0.1754]], "relaxed_in": "r²SCAN", "starting_structure": "a calculated one from the Alexandria database"}, "ground_state": {"method": "r²SCAN", "program": "our DFT code", "energy_above_hull_meV_per_atom": 34, "magnetic_order": "none"}, "notes_on_the_results": {"notes": ["Within 1.5 eV of the Fermi level the density of states, per eV and atom and averaged over about 0.1 eV, is highest (0.93) at −1.15 eV. It stays above half of that from −2.68 to −0.83 eV, which reaches beyond those 1.5 eV. Within 1.5 eV of the Fermi level it is lowest (0.13) at −0.25 eV."]}, "run_times": {"this_property": ["Our DFT code, r²SCAN single point with density of states, 2 runs (9 atoms, 8×8×8 k-mesh, 15×15×15 k-mesh for the density of states): 1.9 to 3.0 min each on 16 vCPUs (Intel Xeon).", "Of these, the runs added for the analysis of the shells (methods run: r²SCAN) used 30 vCPU-minutes.", "Of these, the runs added for the analysis of the Fermi level (methods run: r²SCAN) used 48 vCPU-minutes.", "A calculation may also rest on runs that weren't added for it."]}}